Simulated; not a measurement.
{"formula": "K2Cd(CN)4", "space_group": "Fd-3m", "property": "relaxed structure and ground state", "method": {"name": "PBE+D3", "program": "dft", "in_general": "The crystal is relaxed with density functional theory in a plane-wave PAW code, using PBE+D3, with spin. That is PBE, a GGA functional, with the D3(BJ) correction for dispersion forces. DFT starts from a learned potential's guess (PET-MAD or PET-OMat) where that lies near the starting structure, and from the starting structure too where the guess goes far. A few collinear magnetic orders are tried wherever a moment survives, and the relaxation keeps the starting symmetry unless such an order lowers it. All this is at 0 K, for perfectly ordered crystals, without zero-point energy, spin–orbit coupling or a Hubbard U."}, "values": {"volume_Å3_per_atom": 24.28, "density_g_per_cm3": 1.83, "formation_energy_eV_per_atom": -0.045, "band_gap_eV": 5.99, "least_direct_gap_eV": 6.07, "magnetic_order": "none"}, "structure": {"origin_choice": 2, "cell": {"a": 12.88}, "sites": [["K", "16c", 0, 0, 0], ["Cd", "8b", 0.375, 0.375, 0.375], ["C", "32e", 0.2762, 0.2762, 0.2762], ["N", "32e", 0.2238, 0.2238, 0.2238]], "relaxed_in": "PBE+D3", "starting_structure": "a calculated one from the Materials Project", "before_relaxation": {"space_group": "Fd-3m", "origin_choice": 2, "cell": {"a": 13.063}, "sites": [["K", "16c", 0, 0, 0], ["Cd", "8b", 0.375, 0.375, 0.375], ["C", "32e", 0.2767, 0.2767, 0.2767], ["N", "32e", 0.2249, 0.2249, 0.2249]]}}, "notes_on_the_results": {"notes": ["Relaxed K₂Cd(CN)₄: space group Fd-3m, 22 atoms in the primitive cell, 24.28 Å³ per atom, 1.83 g/cm³", "Neighbours: K has 6 N at 2.92 Å [KN₆ octahedron, angles 76 to 104°]. Cd has 4 C at 2.20 Å [CdC₄ tetrahedron]. C has 1 N at 1.17 Å and 1 Cd at 2.20 Å (N–C–Cd 180°). N has 1 C at 1.17 Å and 3 K at 2.92 Å.", "Formation energy: −0.045 eV per atom, from bcc K (space group Im-3m), hcp Cd (space group P6_3/mmc), graphite (space group P6_3/mmc) and N₂ molecules.", "Magnetism: no moments survive from a start with parallel spins.", "Band gap (PBE+D3): 5.99 eV, indirect, from X to Γ. The least direct gap is 6.07 eV, at X."]}, "run_times": {"this_calculation": ["The learned potential PET-MAD, first guess at the structure, which DFT may not use (22 atoms): 13 s on 4 vCPUs (AMD EPYC).", "PBE+D3 single point, 2 runs (22 atoms): 13 s (4×4×4 k-mesh) and 34 s (16 k-points, spin-polarised) on 4 vCPUs (Intel Xeon).", "PBE+D3 relaxation (22 atoms, 16 k-points, 7 steps): 46 s on 4 vCPUs (Intel Xeon).", "PBE+D3 single point with band energies, 3 runs (22 atoms, 16 k-points): from 6 s (bands at 6 k-points) to 56 s (bands at 22 k-points) on 4 vCPUs (Intel Xeon), summing to 73 s.", "s-dftd3, D3 dispersion energies at several volumes (22 atoms): 1 s on 4 vCPUs (AMD EPYC).", "Together these used 12 vCPU-minutes."]}}